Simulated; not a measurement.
{"formula": "Sc2Ru5GaSi2", "space_group": "P4/mbm", "property": "dilute substitutional solute", "of": {"solute": "Ni"}, "method": {"name": "r²SCAN supercell, relaxed in a fixed cell and corrected for its strain", "program": "dft", "known_error": "In pure non-magnetic metals, plain r²SCAN missed 22 measured heats of solution by 0.13 eV on average and up to 0.5, 32 changes of volume by 0.6 Å³ and up to 3.8, with transition metals' the worst, and 18 bindings with a vacancy by 0.07 eV and up to 0.2, and all three heats at saturation were 0.3 to 0.7 eV too high; no compound was checked."}, "notes": ["One atom of Ni took the place of one of Ru or Ga or Si or Sc in a supercell of 60 atoms that repeats every 9.5 Å, and the atoms were relaxed in the fixed cell. Each of five unlike sites was calculated.", "An element's sites are numbered in the order in which the structure lists them."], "caution": "Some of these results are doubtful; see the notes after them.", "structure": {"cell": {"a": 9.675, "c": 3.159}, "sites": [["Sc", "4g", 0.1715, 0.6715, 0], ["Ru", "2c", 0, 0.5, 0.5], ["Ru", "8j", 0.0692, 0.2038, 0.5], ["Ga", "2a", 0, 0, 0], ["Si", "4g", 0.3703, 0.8703, 0]], "relaxed_in": "r²SCAN", "starting_structure": "a calculated one from the Alexandria database"}, "values": {"replaces": "Ru", "site": ["Ru", "8j", 0.0692, 0.2038, 0.5], "heat_of_solution_from_its_element_eV": -0.24, "chemical_potential_of_the_replaced_atom_for_that_heat_from_its_element_eV": -0.24, "heat_of_solution_at_saturation_eV": 0.07, "change_of_volume_Å3_per_solute_atom": -2.3}, "ground_state": {"method": "r²SCAN", "program": "dft", "energy_above_hull_meV_per_atom": 0, "magnetic_order": "none"}, "notes_on_the_results": {"notes": ["Its heat of solution on Ru2 is −0.24 eV, counted from ferromagnetic fcc Ni (space group Fm-3m), so dissolving it gives off heat. That is for the growth of the host that favours the solute most, with a chemical potential, counted from the element at 0 K, of −0.24 eV for Ru, in equilibrium with solid RuGa₂ from the Materials Project and solid ScRuSi from the Materials Project. The heat would be 0.02 eV on Ru1, 0.77 eV on Ga, 1.32 eV on Si and 1.68 eV on Sc, in the growth that favours each. So those differences needn't be site preferences. The Ni prefers the site of Ru2 to that of Ga by 1.48 eV where the host is grown poorest in Ru, the site of Ru2 to that of Ga by 0.76 eV where it is poorest in Ga, the site of Ru2 to that of Ga by 0.92 eV where it is poorest in Si, and the site of Ru2 to that of Ga by 1.23 eV where it is poorest in Sc. At saturation the heat on Ru2 is 0.07 eV, with chemical potentials, counted from the elements at 0 K, of −0.30 eV for Ni and −0.23 eV for Ru, in equilibrium with solid Sc₂Ru₅Si₃ (structure by analogy), solid NiRu₂Ga₃ (structure by analogy), solid ScNiGa₂ from the Materials Project and solid Sc₆Ni₁₆Si₇ from the Materials Project. That heat depends on how stable solid Sc₂Ru₅Si₃ and solid NiRu₂Ga₃ really are, for which only a predicted structure was used. The higher the heat at saturation, the less dissolves.", "With the Ni on Ru2, relaxing moves the nearest atoms: 2 Si by 0.04 Å inwards; 2 Ga by 0.01 Å inwards. The Ni stays on the site, and as nearest neighbours has 2 Si at 2.30 Å and 2 Ga at 2.60 Å. By the cell's stress and the host's bulk modulus, each atom of Ni would shrink the crystal by 2.3 Å³, or 15% of a mean atom's volume. The Ni has next to no moment.", "On Ru1 the Ni would change the volume by −3.1 Å³, has next to no moment, and has 4 Si at 2.31 Å and 4 Sc at 2.85 Å. On Ga it would change the volume by −3.2 Å³, has next to no moment, and has 8 Ru at 2.58 Å. On Si it would change the volume by +0.1 Å³, has next to no moment, and has 6 Ru at 2.40 to 2.43 Å and 1 Sc at 2.65 Å. On Sc it would change the volume by −5.3 Å³, has a moment of 0.90 μB, and has 3 Si at 2.58 to 3.17 Å, 10 Ru at 2.73 to 3.35 Å, 2 Sc at 3.10 Å and 1 Ga at 3.31 Å.", "No site between the atoms was calculated. Each cell was relaxed again after the Ni had been pushed 0.3 Å off its place, so that no symmetry could hold it. That lowered the cell's energy by 0.04 eV for the lone Ni on Sc, and the results above are for that form. A lower form may still have been missed. Zero-point motion and the entropy of vibrations are left out."]}, "run_times": {"this_property": ["Choice of a supercell: 2 s on 16 vCPUs (AMD EPYC).", "r²SCAN single point, 15 runs: from 14 s (20 atoms, 450 k-points) to 14 min (60 atoms, 150 k-points, spin-polarised) on 16 vCPUs (Intel Xeon), summing to 45 min.", "r²SCAN relaxation in a fixed cell, 24 runs (60 atoms, 3×3×3 k-mesh): from 25 s (4 steps) to 5.6 min (spin-polarised, 6 steps) on 16 vCPUs (Intel Xeon), summing to 51 min.", "Together these used 26 vCPU-hours.", "Its runs, timed or not, include those on the perfect crystal, but not any shared ones behind its elements' energies and its competing phases."]}}